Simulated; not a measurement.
{"formula": "CsNaTl2Br8", "space_group": "I-4", "property": "band gap", "method": {"name": "HSE06, without phonons or spin–orbit coupling, but for the values that name the coupling", "program": "dft", "known_error": "In our tests on 150 semiconductors to which it gave 1 to 4 eV, HSE06 missed the measured gap by 0.3 eV on average, and was up to about 1 eV too narrow in ionic ones."}, "notes": ["The change that spin–orbit coupling makes to the gap is from HSE06 made self-consistent with it.", "In our tests on 16 gaps under 4 eV, HSE06 with the coupling was 0.2 eV narrower than measured on average, and it can be 1 eV narrower in an ionic crystal."], "values": {"band_gap_eV": 2.63, "gap_type": "direct", "valence_top_at": "Γ", "conduction_bottom_at": "Γ", "least_direct_gap_eV": 2.63, "band_gap_with_spin_orbit_eV": 2.52, "least_direct_gap_with_spin_orbit_eV": 2.52}, "structure": {"cell": {"a": 7.219, "c": 16.51}, "sites": [["Cs", "2a", 0, 0, 0], ["Na", "2c", 0, 0.5, 0.25], ["Tl", "2b", 0, 0, 0.5], ["Tl", "2d", 0, 0.5, 0.75], ["Br", "8g", 0.1565, 0.2433, 0.4059], ["Br", "8g", 0.1809, 0.7584, 0.8273]], "relaxed_in": "r²SCAN+rVV10", "starting_structure": "a calculated one from the Alexandria database"}, "ground_state": {"method": "r²SCAN+rVV10", "program": "dft", "energy_above_hull_meV_per_atom": 47, "band_gap_eV": 1.9, "band_gap_with_spin_orbit_eV": 1.82, "magnetic_order": "none"}, "run_times": {"this_property": ["HSE06 single point with band energies (12 atoms, 32 k-points, bands at 3 k-points): 39 s on 16 vCPUs (Intel Xeon).", "HSE06 single point (12 atoms, 9 k-points): 13 s on 16 vCPUs (Intel Xeon).", "HSE06+SOC single point (12 atoms, 9 k-points): 76 s on 16 vCPUs (Intel Xeon).", "Together these used 34 vCPU-minutes."]}}